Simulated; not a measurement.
{"formula": "Sb2Se3", "space_group": "Pnma", "property": "relaxed structure and ground state", "method": {"name": "rVV10", "program": "VASP 6.6.1", "in_general": "The crystal is relaxed with density functional theory in VASP, a plane-wave PAW code, using rVV10, a nonlocal van der Waals functional, with spin. DFT starts from a learned potential's guess (PET-MAD or PET-OMat) where that lies near the starting structure, and from the starting structure too where the guess goes far. A few collinear magnetic orders are tried wherever a moment survives, and the relaxation keeps the starting symmetry unless such an order lowers it. All this is at 0 K, for perfectly ordered crystals, without zero-point energy, spin–orbit coupling or a Hubbard U. VASP gives the energies, forces and stresses, and our own optimiser moves the atoms and the cell, with the stress corrected for the finite cutoff."}, "values": {"volume_Å3_per_atom": 29.01, "density_g_per_cm3": 5.5, "formation_energy_eV_per_atom": -0.242, "band_gap_eV": 0.74, "least_direct_gap_eV": 0.76, "magnetic_order": "none"}, "structure": {"cell": {"a": 12.128, "b": 4.09, "c": 11.698}, "sites": [["Sb", "4c", 0.0267, 0.25, 0.1693], ["Sb", "4c", 0.3539, 0.25, 0.9585], ["Se", "4c", 0.0553, 0.25, 0.6325], ["Se", "4c", 0.214, 0.25, 0.3038], ["Se", "4c", 0.3713, 0.25, 0.5522]], "relaxed_in": "rVV10", "starting_structure": "a measured one from the Crystallography Open Database", "before_relaxation": {"space_group": "Pnma", "cell": {"a": 11.68, "b": 3.98, "c": 11.58}, "sites": [["Sb", "4c", 0.0305, 0.25, 0.172], ["Sb", "4c", 0.3522, 0.25, 0.9603], ["Se", "4c", 0.0534, 0.25, 0.6268], ["Se", "4c", 0.2132, 0.25, 0.3065], ["Se", "4c", 0.3698, 0.25, 0.5566]]}}, "measured": ["Measured at an unlisted temperature: a = 11.680 Å, b = 3.980 Å and c = 11.580 Å (Zeitschrift für anorganische und allgemeine Chemie 263, 280, 1953; COD 1537807). The relaxed volume is 7.8% larger. In the measured cell, the relaxed fractional coordinates put every atom within 0.07 Å of its measured place."], "notes_on_the_results": {"notes": ["Relaxed Sb₂Se₃: space group Pnma, 20 atoms in the primitive cell, 29.01 Å³ per atom, 5.50 g/cm³", "Neighbours: Sb1 has 6 Se (3 at 2.75 to 2.76 and 3 at 3.20 to 3.25 Å) [1 more Se at 3.81 Å]. Sb2 has 5 Se (1 at 2.67, 2 at 2.85 and 2 at 3.09 Å) [SbSe₅ square pyramid; 2 more Se at 3.58 Å]. Se1 has 5 Sb (1 at 2.67, 2 at 3.09 and 2 at 3.25 Å). Se2 has 3 Sb (1 at 2.76 and 2 at 2.85 Å). Se3 has 3 Sb (2 at 2.75 and 1 at 3.20 Å, the nearest two 96° apart).", "The strongest bonds, judged by their lengths, form chains, and the shortest contact between those is Sb–Se at 3.20 Å.", "Formation energy: −0.242 eV per atom, from rhombohedral Sb (space group R-3m) and trigonal Se (space group P3_121).", "Magnetism: no moments survive from a start with parallel spins.", "Band gap (rVV10): 0.74 eV, indirect, from a point near k = (0, 0, 0.19) to a point near k = (0, 0, 0.27). At their nearest, the two edges' k-points lie 0.04 Å⁻¹ apart. The least direct gap is 0.76 eV, at a point near k = (0, 0, 0.25). Here k is in the reciprocal axes of the conventional cell."]}, "run_times": {"this_calculation": ["VASP, rVV10 single point (20 atoms, 12 k-points, spin-polarised, light settings): 2.1 min on 32 vCPUs (AMD EPYC).", "The learned potential PET-OMat, finite-difference Hessian to precondition DFT's relaxation, 2 runs (20 atoms): 8 to 10 s each on 4 vCPUs (AMD EPYC).", "VASP, rVV10 relaxation, 2 runs (20 atoms): 5.7 min (40 k-points, 3 steps) and 14 min (20 k-points, 8 steps) on 32 vCPUs (AMD EPYC).", "VASP, rVV10 single point with band energies (20 atoms, 40 k-points, bands at 91 k-points): 8.3 min on 32 vCPUs (AMD EPYC).", "Together these used 16 vCPU-hours."]}}